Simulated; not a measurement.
{"formula": "Y2MgSnN", "space_group": "P4/mmm", "property": "optical response and colour of a metal", "method": {"name": "r²SCAN", "program": "dft", "known_error": "In our tests on 21 metals, its reflectance near 633 nm missed the measured one by 4 percentage points in the median, but by 19 to 28 in copper, TiN and AuAl₂, and in an earlier test by 38 in VN."}, "notes": ["The spectrum is that of independent particles, without local fields or spin–orbit coupling. The free electrons' damping isn't calculated, but taken as 0.1 eV. The transitions between bands are smeared by 0.1 eV, and their lifetimes, which would smooth peaks and dips, are left out.", "A reflectance is a flat surface's at normal incidence, and the colour is that of its mirror reflection in daylight. They and ε are means over polarisations. The film is free-standing and has that mean ε, and the sunlight is AM1.5G. The sphere is far smaller than the wavelength, and a value for a range is a mean over photon energy. The dip is the lowest clear local minimum from 390 to 750 nm, and its place is only rough.", "The lowest plasmon is taken as the first energy at which ε₁ rises through zero with an ε₂ under 2, or under 5 if that zero is sharp. The strongest peak of energy loss can lie far higher. Over 8 eV ε₁ often grazes zero, so the plasmon can be many eV wide, and another zero could have counted. Its energy hasn't been tested against measurement."], "values": {"unscreened_plasma_energy_of_free_electrons_eV": 3.72, "least_unscreened_plasma_energy_over_polarisations_eV": 3.67, "polarisation_of_plasmon_and_onset": "none, as they are those of the mean ε", "lowest_plasmon_eV": 14.09, "interband_onset_eV": null, "reflectance_percent": {"450 nm": 43, "550 nm": 42, "633 nm": 37, "650 nm": 36}, "permittivity_at_633_nm": {"ε1": 10, "ε2": 9.9}, "dip_in_reflectance": {"wavelength_nm": 410, "reflectance_percent": 38}, "interband_ε2": {"0.5 eV": 26, "0.75 eV": 13, "1 eV": 9.1, "1.25 eV": 7.3, "1.5 eV": 6.9, "2 eV": 10, "3 eV": 11, "5 eV": 7.0}, "colour_CIELAB": {"L*": 70, "a*": -3, "b*": -1, "C*": 4}, "sunlight_absorbed_by_an_opaque_piece_percent": 57, "daylight_through_a_10_nm_film_percent": 32, "width_of_hyperbolic_range_eV": 0.0, "absorption_of_a_small_sphere_in_water_um2_per_um3": {"400 to 700 nm": 13, "700 to 1350 nm": 9.8}, "mean_interband_ε2_from_800_to_2500_nm": 11}, "structure": {"cell": {"a": 4.815, "c": 4.387}, "sites": [["Y", "2e", 0, 0.5, 0.5], ["Mg", "1a", 0, 0, 0], ["Sn", "1c", 0.5, 0.5, 0], ["N", "1b", 0, 0, 0.5]], "relaxed_in": "r²SCAN", "starting_structure": "a calculated one from the Alexandria database"}, "ground_state": {"method": "r²SCAN", "program": "dft", "energy_above_hull_meV_per_atom": 126, "magnetic_order": "none"}, "notes_on_the_results": {"notes": ["The free electrons' plasma energy is 3.72 eV (3.7 across c and 3.8 along c). The mean ε₁ first rises through zero at 1.17 eV, but with an ε₂ of 8.6 that is too damped to count as a plasmon. The lowest zero that is sharp, or has little loss, is the plasmon at 14.09 eV.", "Up to 8 eV, the mean ε₂ of the transitions between bands has local peaks of 14 at 2.4 eV and 14 at 3.6 eV. It is already over 1 at 0.3 eV, the lowest energy that is looked at, so no onset is given. A clear window, in which it stays under 1 just above the plasmon, is looked for only where the plasmon lies under 5 eV.", "At 633 nm, depending on the polarisation, it reflects 38% across c and 35% along c, a contrast of 3 points.", "Between 0.5 and 5 eV, a small sphere of it in water absorbs with its most prominent peak at 1.15 eV, where its cross-section for each volume is 12 μm² per μm³ and ε is −0.16 + 8.5i for the polarisation that absorbs most. By 5 eV that cross-section has risen further, to 74. The sphere's plasmon needs ε₁ near −3.5 and a small ε₂.", "From 4.10 eV to 4.46 eV, ε₁ is negative for one polarisation and positive for another, and that is the widest of several such stretches. But to count as hyperbolic it has to be larger in size than ε₂ in both, and no such range is 0.05 eV wide. Within that stretch it comes nearest at 4.28 eV, where ε is −3.0 + 8.5i across c and 1.7 + 9.8i along c."]}, "run_times": {"this_property": ["r²SCAN single point with independent-particle optics (5 atoms, 588 k-points, 294-point k-mesh for the optics, 67 bands, k·p interpolation between the k-points): 24 s on 4 vCPUs (AMD EPYC)."]}}